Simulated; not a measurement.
{"formula": "PbSe", "space_group": "Fm-3m", "property": "point defect", "of": {"defect": "Pb on Se's site"}, "method": {"name": "HSE06 supercell at one k-point, with the atoms relaxed from where r²SCAN+rVV10 left them after a search in PBEsol, and corrected for its size, with r²SCAN+rVV10's changes of energy in a larger supercell of 128 atoms", "program": "VASP 6.6.1, with our DFT code for the band gap and the permittivities, our DFT code for the step to the valence-band top, our DFT code for the search for higher spins, and pydefect 0.10.1 for the correction", "known_error": "This sort of defect wasn't checked systematically, but donors' levels deeper than 0.1 eV were 0.3 eV from measured ones on average, and anion vacancies' 0.5 eV; those tests had no larger supercell and no relaxation in the hybrid. Any check of this hybrid's levels against measurement, here or in the notes, used r²SCAN's step from the supercell's highest filled level to the valence-band top. None was repeated with the hybrid's own step, which is used here. That step is calculated in our DFT code, and is taken to be the same in VASP."}, "notes": ["Charges from +4 to −2 were calculated, in a supercell of 54 atoms whose images lie 13.0 Å apart. There, at one mean-value k-point, away from Γ, VASP relaxed 24 defect structures with PBEsol, and then, with r²SCAN+rVV10, the best at each charge that the defect held. A relaxation stops, often at its first step in the second functional, once it is predicted to gain under 4 meV more in the first or 8 meV in the second, and that gain is counted. One that runs out of steps may have up to 50 meV left. The size correction (after Kumagai and Oba) uses a static permittivity of over 200.", "The remaining notes are on the crystal's structure and ground state.", "Without spin–orbit coupling, the gap in r²SCAN+rVV10 of a compound of Pb, Bi or Po can be far wider than the real one, as it is in PbTe and Bi₂Te₃.", "With spin–orbit coupling a gap in r²SCAN+rVV10 is usually too narrow, so it needn't be nearer the real one than the gap without."], "caution": "Some of these results are doubtful; see the notes after them.", "values": {"host_band_gap_eV": 0.72, "stable_charges": [4, 0, -2], "further_charges_may_be_stable": true, "transition_levels": [{"charges": "+4/0", "above_valence_band_eV": 0.36, "below_conduction_band_eV": 0.36}, {"charges": "0/-2", "above_valence_band_eV": 0.43, "below_conduction_band_eV": 0.29}]}, "structure": {"cell": {"a": 6.14}, "sites": [["Pb", "4a", 0, 0, 0], ["Se", "4b", 0.5, 0.5, 0.5]], "relaxed_in": "r²SCAN+rVV10", "starting_structure": "a measured one from the Crystallography Open Database"}, "ground_state": {"method": "r²SCAN+rVV10", "program": "our DFT code", "energy_above_hull_meV_per_atom": 0, "magnetic_order": "none"}, "notes_on_the_results": {"notes": ["VASP then relaxed the perfect cell and seven of the defect's structures in HSE06, on the same lattice but without dispersion forces. The perfect cell's atoms hardly moved. The valence-band top is the perfect cell's highest level, moved by HSE06's own step from its k-point to the true top, and the gap of 0.7 eV is HSE06's by our DFT code. Spin–orbit coupling is left out, and may narrow that gap by up to about 1 eV. The step from the perfect cell's highest filled level to the valence-band top is 0.39 eV, by two HSE06 runs in our DFT code on r²SCAN+rVV10's structures: the perfect supercell at its one k-point, and the crystal's own cell on a k-mesh. Having only one k-point shifts that level, usually downwards through the exact exchange, and counting the step from it cancels that error.", "With r²SCAN+rVV10, VASP also relaxed the states that are stable or nearly so in a larger supercell, of 128 atoms whose images lie 17.4 Å apart, and corrected them likewise. That changed their energies by −0.03 eV at +4, +0.17 eV at +3, +0.37 eV at +2, +0.18 eV at +1, +0.13 eV at 0, +0.05 eV at −1 and −0.02 eV at −2. HSE06 wasn't run in that cell, and its energies at those charges are given the same changes.", "As the Fermi level rises through the gap, the defect's charge goes from +4 to 0, then −2. (+4/0) lies 0.36 eV above the valence-band top and 0.36 eV below the conduction-band bottom. It takes more than one electron at once (negative U), and there the charge +3 lies 0.34 eV higher by a hydrogen-like estimate, +2 lies 0.45 eV higher and +1 lies 0.10 eV higher. (0/−2) lies 0.43 eV above the valence-band top and 0.29 eV below the conduction-band bottom. It takes more than one electron at once, but there the charge −1 lies 0.00 eV higher, so near that a negative U isn't shown.", "Counting from the valence-band top, the study from r²SCAN+rVV10's energies, in the same gap, has (+4/0) at 0.28 eV; (0/−1) at 0.41 eV; (−1/−2) at 0.42 eV.", "At a charge of −2, it has 6 Pb at 3.03 Å, where Se had 6 Pb at 3.07 Å. At a charge of 0, with two unpaired electrons and 35% of the atoms' spin on one Pb, it has 6 Pb at 3.10 to 3.19 Å, where Se had 6 Pb at 3.07 Å. At a charge of +4, it has 3 Se at 2.81 to 2.88 Å and 3 Pb at 3.10 to 3.19 Å, where Se had 6 Pb at 3.07 Å, and lies 2.0 Å off the site.", "At a charge of +2 it can rearrange, but the best such structure that was found misses being stable by 0.45 eV where it comes nearest: it has 1 Se at 2.86 Å and 3 Pb at 2.99 to 3.29 Å, where Se had 6 Pb at 3.07 Å, and lies 0.9 Å off the site.", "Where a closed shell's last filled and first empty orbitals lay close in energy and were at least partly localised, our DFT code relaxed it in r²SCAN+rVV10 both without spin and as a triplet, in the first supercell. For the charge of +2, where they lay 0.53 eV apart, the triplet lies 0.21 eV higher than the closed shell once the spread carriers have moved with the band edges (0.10 eV higher before). So the spin at +2 is unsure in r²SCAN+rVV10. Our DFT code then ran HSE06 on both spins, each held at its own structure in r²SCAN+rVV10. In HSE06 the triplet at +2 is 0.16 eV higher than the closed shell. At the closed shell's structure instead, the triplet lies 0.35 eV higher than the closed shell. The spins' order may differ in the larger supercell, where they weren't compared. No state with opposed spins and no net moment was sought.", "The defect's own relaxation in HSE06 gained 0.03 eV at +4, 0.03 eV at +3, 0.03 eV at +2, 0.01 eV at +1, 0.00 eV at 0, 0.02 eV at −1 and 0.01 eV at −2.", "The following capture's numbers are only for information, and aren't settled, since one of its two states isn't counted as stable. At a charge of −2 the defect can capture a hole from the valence-band top, which frees 0.42 eV. The atoms then move, and give 0.19 eV to phonons, so the emission peaks at 0.23 eV. Of that relaxation, 0.09 eV is the correction for the cell's size, mostly for the ions' polarisation beyond it. The motion and its forces are only those within the cell. By the forces that set off that motion, the phonons' mean energy is 11 meV, and so the Huang–Rhys factor is 18. That makes the band 0.11 eV wide at half its height in the cold, and 0.23 eV at 300 K. The two states' parabolas cross 0.07 eV up, which is the classical barrier to capture without light. Any error in HSE06's gap passes into these energies. This capture is at the level (−1/−2), 0.42 eV above the valence-band top and 0.30 eV below the conduction-band bottom. That isn't among the levels above, since the state at a charge of −1 misses being stable by 0.00 eV where it comes nearest. In that state, with one unpaired electron, it has 6 Pb at 3.07 to 3.11 Å, where Se had 6 Pb at 3.07 Å.", "That near the conduction-band bottom, and at so high a charge, (0/−2) may not lie in the gap at all, given the error of the correction for the cell's size. Not every starting structure settled in the search for a distortion that traps a hole at a charge of −2, so a lower state at a charge of −1 may have been missed.", "No charge more positive than +4 was calculated, though it may reach one, so a level may be missing. Each charge's spin was chosen in PBEsol, unless a triplet was run as above, and at a k-point that splits degenerate levels, so a higher one may be the true one. At a charge of +4 it has moved so far that it is really an interstitial beside a vacancy. Only the nearest neighbours are listed, so longer bonds may be left out.", "The remaining notes are on the crystal's structure and ground state.", "An estimate puts this formula's other structure higher. It rests on a stored DFT result in our DFT code's r²SCAN+rVV10."]}, "run_times": {"this_property": ["Our DFT code, r²SCAN single point, 2 runs (2 atoms): 3 s (6×6×6 k-mesh) and 5 s (9×9×9 k-mesh) on 4 vCPUs.", "Our DFT code, r²SCAN single point with band energies, 3 runs (2 atoms, 7×7×7 k-mesh): from 3 s (bands at 3 k-points) to 5 s (bands at 4 k-points) on 4 vCPUs, summing to 13 s.", "Our DFT code, HSE06 single point (2 atoms, 6×6×6 k-mesh): 5 s on 16 vCPUs (AMD EPYC).", "Our DFT code, r²SCAN DFPT Γ-point phonons, permittivity and Born charges with their ground state (2 atoms, 9×9×9 k-mesh, 9×9×9 k-mesh for the density and further k-points of its own for the field's response): 30 s on 4 vCPUs (Intel Xeon).", "Our DFT code, r²SCAN DFPT Γ-point phonons with their ground state (2 atoms, 14×14×14 k-mesh): 6 s on 16 vCPUs (AMD EPYC).", "pydefect, finite-size charge corrections, 42 runs: 1 to 3 s each on 4 vCPUs, summing to 88 s.", "Our DFT code, r²SCAN+rVV10 relaxation of a supercell's atoms, to compare its spins, 2 runs (54 atoms, 1 k-point): 1.9 min (3 steps) and 4.9 min (spin-polarised, 5 steps) on 4 vCPUs (Intel Xeon).", "Our DFT code, HSE06 single point of the perfect supercell for the step to the valence-band top (54 atoms, 1 k-point): 17 s on 16 vCPUs (Intel Xeon).", "Our DFT code, HSE06 single point with band edges for the step to the valence-band top (2 atoms, 392 k-points): 7 s on 16 vCPUs (Intel Xeon).", "Our DFT code, HSE06 single point of a supercell, to compare its spins, 3 runs (54 atoms, 1 k-point): from 73 s to 3.0 min (spin-polarised) on 4 vCPUs (Intel Xeon), summing to 6.8 min.", "Its runs, timed or not, include those on the perfect crystal, and the semilocal search for the defect's structures."]}}